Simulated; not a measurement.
{"formula": "AgIn3", "space_group": "R-3m", "property": "relaxed structure and formation energy", "method": {"name": "r²SCAN", "program": "dft", "known_error": "On alloys and other crystals with few anions or none in our tests, it missed measured formation enthalpies by 0.05 eV per atom and volumes by 1.5% on average. Its competing phases and elements may have used any of our builds. Put on one zero, their energies agreed within 0.13 meV per atom in nine of ten, but about one magnetic run in fifty ended in another state."}, "notes": ["A learned potential took the relaxation's first steps, and DFT finished it. No distortion of lower symmetry was looked for, except any that an order of spins or orbitals brings, so the crystal may be unstable against one.", "The hull is built from a list of measured and predicted phases of these elements, in the same method. Most of those were relaxed by a learned potential and then loosely by DFT, which in a few left the potential's cell as it was.", "In our tests the cohesive energies of 22 transition metals missed by 0.4 eV per atom on average, and a compound carries its elements' errors in proportion.", "The states at the Fermi level are averaged over about 0.1 eV.", "A label such as In1 counts that element's sites, in the structure's order.", "The formation energy is relative to fcc Ag and tetragonal In."], "structure": {"cell": {"a": 3.482, "c": 27.002}, "sites": [["Ag", "3a", 0, 0, 0], ["In", "3b", 0, 0, 0.5], ["In", "6c", 0, 0, 0.2563]], "relaxed_in": "r²SCAN", "before_relaxation": {"source": "a calculated one from the Alexandria database", "space_group": "R-3m", "cell": {"a": 3.362, "c": 29.46}, "sites": [["Ag", "3a", 0, 0, 0], ["In", "3b", 0, 0, 0.5], ["In", "6c", 0, 0, 0.2557]]}}, "values": {"formation_energy_eV_per_atom": 0.009, "energy_above_hull_meV_per_atom": 59, "cohesive_energy_eV_per_atom": 2.51, "band_gap_eV": 0.0, "states_at_fermi_level_per_eV_per_atom": 0.34, "unenhanced_sommerfeld_coefficient_mJ_per_K2_per_mol_of_atoms": 0.81, "density_g_per_cm3": 7.95, "volume_Å3_per_atom": 23.63, "magnetic_order": "none", "dimensions_of_bonding": 3, "is_polar": false, "nearest_neighbours_Å": {"Ag–In": 2.89, "In–In": 3.15}, "neighbours": {"Ag": "6 In at 2.89 Å and 6 Ag at 3.48 Å [distorted cuboctahedron]", "In1": "12 In (6 at 3.15 and 6 at 3.48 Å) [cuboctahedron]", "In2": "3 Ag at 2.89 Å and 9 In (3 at 3.15 and 6 at 3.48 Å) [distorted cuboctahedron]"}, "lowest_mixture_of_other_formulas": [{"formula": "AgIn2", "space_group": "Fm-3m", "share_of_atoms": 0.75, "formation_energy_eV_per_atom": -0.066, "structure_is_by_analogy": true}, {"formula": "In", "share_of_atoms": 0.25}], "energy_above_that_mixture_meV_per_atom": 59}, "notes_on_the_results": {"notes": ["Another structure of this formula, one built by analogy with a form of Ag₃In₈Ga, in space group Pm-3m, lies 52 meV per atom below the crystal. That structure has a formation energy of −0.043 eV per atom and 25.4 Å³ per atom, and is listed with 12 atoms in its primitive cell. On its own mesh of k-points, that structure's gap is zero in r²SCAN.", "The AgIn₂ in the mixture lies 19 meV per atom below a measured form, which is in space group I4/mcm (COD 1509415).", "No moments survive from a start with parallel spins."]}, "run_times": {"relaxation_and_ground_state": ["The learned potential PET-MAD, first guess at the structure, which DFT may not use (4 atoms): 11 s on 4 vCPUs (Intel Xeon).", "r²SCAN single point, 3 runs (4 atoms): from 6 s (98 k-points, spin-polarised) to 10 s (432 k-points, spin-polarised, light settings) on 4 vCPUs (Intel Xeon), summing to 23 s.", "r²SCAN relaxation (4 atoms, 432 k-points, 4 steps): 6 s on 4 vCPUs (AMD EPYC 9R45).", "r²SCAN relaxation (4 atoms, 2,646 k-points, 11 steps): 20 s on 16 vCPUs (Intel Xeon 6975P-C).", "r²SCAN single point with band energies (4 atoms, 578 k-points, bands at 267 k-points): 8 s on 4 vCPUs (AMD EPYC 9R45).", "Together these used 8.5 vCPU-minutes."]}}